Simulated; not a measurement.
{"property": "capture of carriers at a defect's level", "host": "4H-SiC", "formula": "SiC", "space_group": "P6_3mc", "defect": "C on a site of Si next to C on a site of Si", "symbol": "C_Si–C_Si", "level": "(+2/+1)", "lies_on": "the quasi-cubic site of Si and the quasi-cubic site of Si", "series": ["Capture at the levels of C_Si–C_Si in 4H-SiC", "Capture at the (+2/+1) level of C_Si in 4H-SiC, alone and with a neighbouring defect"], "method": "Every value is calculated by DFT, and not measured, in our plane-wave PAW DFT code. Each is under its method's name: the screened hybrid HSE06; DD-r²SCAN, which is r²SCAN with a share of 1/ε∞ = 0.151 of unscreened exact exchange; the middle-range hybrid HISS; or plain r²SCAN, whose gap is too narrow. The cell has 160 sites, on r²SCAN's lattice, with a shifted 2×2×2 k-mesh and smooth cutoffs centred on 390 eV (HSE06, DD-r²SCAN, HISS and r²SCAN). Each charge's start came from a search of many sites, shapes and spins in r²SCAN and HSE06, on an earlier build. HSE06 relaxed those starts. To find two states that a downhill path joins, one charge's structure is then given the other charge and relaxed. Each method relaxed both states at those spins, and followed each along the line through the minima, with closed shells kept unpolarised. Lower electronic states were searched for at both minima's structures, and not at the other points. The points take a looser SCF tolerance than the default, which moved a test's energy by under 0.2 meV. Where the carrier leaves its orbital on the defect, the difference of the two curves is extended as a straight line. Levels have Kumagai and Oba's correction (Phys. Rev. B 89, 195205), and count from that method's own band edges. The ions beyond the cell are added, as a second vibration that a point charge displaces, to the relaxation energies, Huang–Rhys factors, light, barriers and cross-sections. Cross-sections follow Alkauskas, Yan and Van de Walle (Phys. Rev. B 90, 075202), on each method's anharmonic curves. All take HSE06's electron–phonon coupling with the bands within 26 meV of the edge, uncorrected for the cell's charge, and a point charge's Sommerfeld factor at HSE06's harmonic mean mass. That analysis is by our own code. There is no spin–orbit coupling, dispersion term, vibrational entropy or narrowing of the gap by vibrations.", "lab_check": {"result": "This kind missed most of the marks that were set before it was compared with measurements. Only its levels passed. The figures are HSE06's, mostly for Si, Ge and GaN, and no gate oxide or silicon nitride was checked.", "levels": "Passed in HSE06 and DD-r²SCAN, and missed in the other two. 55 of 57 were found, and missed by 0.13 eV on average (10% of the gap), and by up to 0.67. DD-r²SCAN's missed by 0.13, HISS's by 0.18 and r²SCAN's by 0.28. Differences within a host missed by 0.14 eV, which is 90% of their mean size, though those over 0.2 eV had the right sign in 93% of pairs. The only three in oxides (Ga₂O₃ and ZnO) were all about 0.4 eV too shallow (34 to 71% of their depth). HSE06's gaps of GaN and AlN are 8% too narrow, and the other hybrids' 5 to 16% too wide. Oxides' gaps may be further off.", "relaxation_energies": "Missed. 20 were too large by 0.17 eV on average (53% of the measured mean), as an offset and not a factor, and the other hybrids' were larger still. In GaN about 0.07 eV of that comes from how the measured ones are defined. Changes within a host were good to 28%, and those over 0.1 eV had the right sign in 96% of pairs. Ten phonon energies were 37% too low, largely as they leave out the ions beyond the cell.", "light": "Missed. All 16 energies were too low, by 0.45 eV on average (17%; DD-r²SCAN's missed by 12% and HISS's by 11%) and by up to 1.3 in ZnO, though changes over 0.2 eV within a host all had the right sign. Ten widths in GaN were within 11% on average, but their order was unreliable.", "cross_sections": "Missed badly. 30 of 44 got a value. The 16 that release under three times their relaxation energy were off by a median factor of 10, and by up to 10⁵. The other 14 were off by a median factor of about 6,000, and by up to 10¹⁰ or more, nearly all too low, as were all 7 at attractive centres.", "barriers": "Missed. The cross-sections' own had a value for only 11, which missed by 0.02 eV on average, or as much as their size. Of the 16 classical barriers on the curves, 8 were under 0.1 eV, and the rest were 0.12 to 2.3 eV. So a high barrier or a small cross-section here doesn't show that the real capture is slow."}, "known_error": "A random sample, of 69 levels of 25 defects, was repeated in HSE06 in a cell about twice as large, at one k-point. In gaps over 2 eV the levels moved by 0.3% of the gap on average, the relaxation energies by 1.5% of their mean and the barriers by 5% of theirs. In narrower gaps those were 1.3%, 7% and 27%, the last mostly in a few cases. Cross-sections typically moved under twofold, but at worst by over 10⁵ (in Ge). By the later, fuller set of those repeats, about one in nine distances between the minima, and one in seven Huang–Rhys factors, moved by 10% or more. Searching 26 crossings in all coordinates changed their barriers by about 20% of their mean, and lowered 5 by over 0.1 eV. In a small cell, VASP's HSE06 repeated 172 sums of the two relaxation energies to 0.3% of their mean in the wider gaps, and to 0.5% in the narrower. In one more it ended in another electronic state, and was 55% higher. A barrier that rests on an extended curve is rough. Searching 61 defects again, with three times the random moves, found a lower state at 7 of their 183 stable charges (4%).", "definitions": "Q is the mass-weighted distance along the straight line from the higher charge's minimum (x = 0) to the lower's (x = 1). A charge's relaxation energy is its energy at the other's structure above its own minimum. Its phonon energy is from the cell's curvature along Q about that minimum, and its Huang–Rhys factor counts the phonons in its relaxation. A barrier on the curves is the least classical energy at which the two states meet, with the carrier at its band's edge. Tunnelling or a crossing off the line can make a real activation energy far lower, and a repulsive centre's field adds to it. Marcus's is (released − λ)²/4λ, for the mean relaxation energy λ, where the two are within twofold. A capture is inverted if it releases more than the final charge's relaxation energy. Light's energies are vertical ones, between the level and that band's edge. They're given where they lie in the gap and both charges keep the carrier on the defect, and don't show that it glows. A width is at half height, for a Gaussian. It takes one vibration along the line for all those in the cell, and so is narrower than they would give wherever soft and stiff ones both take part. A cross-section is for direct capture by many phonons alone, into one final structure, and is the coefficient over √(3kT/m), with the density-of-states mass. It leaves out capture through excited or hydrogen-like states, other vibrations, Auger capture and light, so a real one can be far larger. The carrier is taken to be in its band, though many oxides trap holes by themselves. A host's atom between the sites, with an empty site beside it, has sometimes just swung aside by about 1 Å, with its bonds whole. A small v is a vacancy.", "notes_with_values_in_HSE06_unless_they_name_another_method": ["Some of these results are doubtful; see the notes after them."], "band_gap_eV": {"HSE06": 3.14, "DD-r²SCAN": 3.5, "HISS": 3.68, "r²SCAN": 2.61}, "level_above_valence_band_eV": {"HSE06": 0.18, "DD-r²SCAN": 0.14, "HISS": 0.39, "r²SCAN": -0.3}, "distance_between_the_minima_u½Å": {"HSE06": 2.23, "DD-r²SCAN": 1.81, "HISS": 2.88, "r²SCAN": 1.25}, "longest_move_of_an_atom_Å": {"HSE06": 0.41, "DD-r²SCAN": 0.32, "HISS": 0.52, "r²SCAN": 0.21}, "part_of_each_relaxation_energy_from_ions_beyond_the_cell_eV": 0.09, "states": [{"charge": 2, "net_spin_μB": 0, "structure_in_HSE06": "One C lies 0.49 Å from a 4-fold site of Si, with 3 C at 1.51 to 1.52 Å. One C lies on a 4-fold site of Si, with 4 C at 1.48 to 1.72 Å. Those two atoms are 3.48 Å apart.", "relaxation_energy_eV": {"HSE06": 0.58, "DD-r²SCAN": 0.52, "HISS": 0.7, "r²SCAN": 0.32}, "phonon_energy_meV": {"HSE06": 35, "DD-r²SCAN": 30, "HISS": 62, "r²SCAN": 33}, "Huang_Rhys_factor": {"HSE06": 15.0, "DD-r²SCAN": 15.0, "HISS": 11.0, "r²SCAN": 7.9}}, {"charge": 1, "net_spin_μB": 1, "structure_in_HSE06": "One C lies 0.47 Å from a 4-fold site of Si, with 3 C at 1.52 to 1.53 Å. One C lies on a 4-fold site of Si, with 4 C at 1.56 to 1.67 Å. Those two atoms are 3.53 Å apart.", "relaxation_energy_eV": {"HSE06": 1.56, "DD-r²SCAN": 1.46, "HISS": 1.68, "r²SCAN": 0.79}, "phonon_energy_meV": {"HSE06": 68, "DD-r²SCAN": 67, "HISS": 84, "r²SCAN": 66}, "Huang_Rhys_factor": {"HSE06": 22.0, "DD-r²SCAN": 21.0, "HISS": 20.0, "r²SCAN": 11.0}}], "electron_capture": {"reaction": "C_Si–C_Si(+2) + e⁻ → C_Si–C_Si(+1)", "centre": "attractive", "energy_released_eV": {"HSE06": 2.96, "DD-r²SCAN": 3.37, "HISS": 3.29, "r²SCAN": 2.91}, "barrier_rests_on_an_extended_curve_in": "HSE06, DD-r²SCAN, HISS and r²SCAN", "barrier_on_the_curves_eV": {"DD-r²SCAN": "0.3 to 0.6, by where the extension begins", "HISS": 0.08}, "emitted_light_eV": {"HSE06": 1.41, "DD-r²SCAN": 1.91, "HISS": 1.6, "r²SCAN": 2.12}, "its_width_at_0_K_eV": {"r²SCAN": 0.64}, "doubts_on_the_cross_section": "An attractive centre often captures much faster through its hydrogen-like states.", "direct_multiphonon_cross_section_at_300_K_cm²": {"HSE06": 5.2e-16, "HISS": 3.8e-14, "r²SCAN": 2.9e-20}, "its_range_among_the_hybrids_in_decades": 1.9, "in_HSE06": {"coupling_eV_per_u½Å": 0.037, "coupling_taken_at": "C_Si–C_Si(+1)", "Sommerfeld_factor_at_300_K": 19.0, "coefficient_at_300_K_cm³_per_s": 1e-08, "cross_section_cm²": {"150 K": 4.4e-16, "450 K": 7.7e-16}, "its_activation_energy_near_300_K_eV": 0.02}}, "hole_capture": {"reaction": "C_Si–C_Si(+1) + h⁺ → C_Si–C_Si(+2)", "centre": "repulsive", "energy_released_eV": {"HSE06": 0.18, "DD-r²SCAN": 0.14, "HISS": 0.39, "r²SCAN": -0.3}, "absorbed_light_that_frees_the_carrier_eV": {"HSE06": 1.73, "DD-r²SCAN": 1.6, "HISS": 2.08, "r²SCAN": 0.49}, "no_cross_section": "No usable electron–phonon coupling was obtained."}, "agreement_between_methods": {"the_level_lies": {"in the gap's lower half": "HSE06, DD-r²SCAN and HISS", "outside the gap": "r²SCAN"}, "the_lower_barrier_on_the_curves_is": {"the hole's": "HSE06 and r²SCAN", "neither, within 0.05 eV or both too high": "HISS"}, "the_electron's_capture_is": {"inverted": "HSE06, DD-r²SCAN, HISS and r²SCAN"}, "the_hole's_capture_is": {"not inverted": "HSE06, DD-r²SCAN, HISS and r²SCAN"}, "range_of_λ_among_the_hybrids_as_percent_of_its_mean": 18}, "atoms_in_HSE06": {"orbital_that_takes_the_carrier": "By Löwdin's projections at x = 0.5 and one k-point, which can make like atoms differ, it has 48% on C3 (mostly p), 11% on C9 (mostly p) and 6% on Si1 (mostly p), and 4% on the half of the atoms that is furthest from the defect.", "columns": "atom | place at x = 0, in Å from the defect's middle | move to x = 1, in Å | moments at x = 0 and 1, in μB | Bader charges likewise", "nearest_atoms": ["C1 | 0.83 1.53 0.04 | 0.00 -0.02 -0.01 | 0.00 0.01 | 0.02 0.03", "C2 | -0.83 -1.53 -0.04 | 0.10 -0.12 -0.10 | 0.00 0.03 | 0.06 0.10", "C3 | 0.45 -1.48 -0.78 | 0.15 0.38 0.03 | 0.00 0.54 | -1.20 -1.46", "C4 | -0.48 1.88 -0.63 | 0.00 0.01 -0.01 | 0.00 0.02 | -1.87 -1.88", "C5 | 2.13 1.89 -0.64 | 0.01 0.00 -0.01 | 0.00 0.01 | -1.88 -1.89", "C6 | 0.82 1.13 1.50 | 0.00 0.00 0.00 | 0.00 0.02 | -1.89 -1.90", "C7 | -2.10 -0.80 -0.66 | 0.03 -0.03 -0.02 | 0.00 0.01 | -2.01 -2.08", "C8 | -0.75 -1.58 1.56 | 0.03 -0.03 -0.03 | 0.00 0.01 | -2.03 -2.09", "C9 | -0.51 -3.06 -0.78 | -0.23 -0.17 0.08 | 0.00 0.05 | -1.74 -2.07", "Si1 | -2.29 -4.23 -0.11 | 0.02 0.00 -0.01 | 0.00 0.01 | 2.73 2.84", "Si2 | 2.29 -1.74 -0.11 | 0.01 0.09 -0.01 | 0.00 0.05 | 2.82 2.85", "Si3 | 0.73 -0.84 -2.66 | 0.03 0.07 0.03 | 0.00 0.05 | 2.81 2.84"]}, "curves_in_HSE06": {"columns": "x | Q in u½Å | the cell's energy in eV above its own minimum, of C_Si–C_Si(+2) | of C_Si–C_Si(+1). Brackets mark a point that the curve leaves out, as one charge's electrons are changing their state there or before it, and a dash one that wasn't obtained.", "points": ["-0.91 | -2.03 | 2.709 | (4.281)", "-0.77 | -1.71 | 1.476 | (3.044)", "-0.58 | -1.30 | 0.611 | (2.171)", "-0.53 | -1.17 | 0.452 | (2.009)", "0.00 | 0.00 | 0.000 | (1.468)", "0.25 | 0.56 | 0.035 | 1.184", "0.50 | 1.11 | 0.120 | 0.605", "0.75 | 1.67 | 0.257 | 0.164", "1.00 | 2.23 | 0.487 | 0.000", "1.23 | 2.75 | 0.861 | 0.160", "1.45 | 3.24 | 1.417 | 0.610", "1.68 | 3.74 | 2.263 | 1.408", "1.91 | 4.26 | 3.473 | 2.609"]}, "host_crystal": {"primitive_cell_Å": ["3.0779 0.0000 0.0000", "-1.5390 2.6655 0.0000", "0.0000 0.0000 10.0772"], "supercell_matrix": [[0, 4, 0], [2, -1, -1], [-5, -2, 0]], "nearest_image_Å": 12.3, "means_over_directions_in_r²SCAN": {"optical_permittivity": 6.64, "static_permittivity": 10.0, "mean_longitudinal_optical_phonon_meV": 121}, "masses_of_one_band_and_valley_in_HSE06": {"electron": {"density_of_states": 0.35, "harmonic_mean": 0.34}, "hole": {"density_of_states": 1.6, "harmonic_mean": 0.68}}}, "notes_on_the_results": {"notes_with_values_in_HSE06_unless_they_name_another_method": ["At the other charge's structure C_Si–C_Si(+2) has a lower electronic state than the one whose values are given: by 0.05 eV in r²SCAN (net spin 0.5 μB).", "In HSE06, DD-r²SCAN and HISS the carrier changes its orbital on the defect between the minima. The curves keep to one orbital, so barriers beyond that change are less sure.", "In DD-r²SCAN the range of the electron's barrier includes an extension from a point at which two orbitals seem to mix, which tends to be too high.", "In r²SCAN the level lies outside the gap, so one of the two charges would give up its carrier to a band."]}, "run_times": ["HSE06 relaxation and search for lower electronic states in our DFT code, 3 runs (160 atoms): 20 to 29 s each on one H100.", "HSE06 in our DFT code: both charges' relaxations, the points of both curves, and the searches for lower electronic states (160 atoms): 150 s on one H100.", "HSE06 relaxation of the perfect supercell, and band edges in the primitive cell, in our DFT code (160 atoms): 12 s on one H200.", "HSE06 electron–phonon couplings with the band edges in our DFT code (160 atoms): 99 s on one H100.", "DD-r²SCAN in our DFT code: both charges' relaxations, the points of both curves, and the searches for lower electronic states (160 atoms): 194 s on one H100.", "DD-r²SCAN relaxation of the perfect supercell, and band edges in the primitive cell, in our DFT code (160 atoms): 15 s on one H100.", "HISS in our DFT code: both charges' relaxations, the points of both curves, and the searches for lower electronic states (160 atoms): 199 s on one H100.", "HISS relaxation of the perfect supercell, and band edges in the primitive cell, in our DFT code (160 atoms): 33 s on one H200.", "r²SCAN in our DFT code: both charges' relaxations, the points of both curves, and the searches for lower electronic states (160 atoms): 861 s on 32 vCPUs (Intel Xeon 6975P-C).", "r²SCAN relaxation of the perfect supercell, and band edges in the primitive cell, in our DFT code (160 atoms): 17 s on 32 vCPUs (AMD EPYC)."]}